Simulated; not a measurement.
{"fragment": "H2O", "formula": "H2O", "covered_by": "(CH3)3CN*, 5 in the cell, or 2.9 a nm²", "face": "Mo(110)", "about": "Part of a network of reactions for the thermal atomic layer deposition of Mo on itself. The slab was cut from the crystal at rev-vdW-DF2's lattice (a = 3.149 Å), and is 6.7 Å thick, with its lowest 50% of atoms held. In rev-vdW-DF2's tests of this slab with Cl, CO and an adatom, a finer k-mesh than the energies' moved an energy of adsorption by up to 0.03 eV (1.5%), a wider cell (where the site was the same) by 0.02 eV (0.8%), and more held layers by 0.02 eV (0.9%), where the percentages are of those energies' mean size. ", "method": "Plane-wave PAW DFT in our DFT code. rev-vdW-DF2 made the structures and vibrations, from starts that learned potentials proposed, and r²SCAN+rVV10, optB88-vdW and RPBE are single points on those structures. optB88-vdW is close kin to rev-vdW-DF2, so their agreement shows little. RPBE has no dispersion, so it binds large fragments too weakly, to the slab and to each other. A star marks what is adsorbed. Energies are electronic, with no zero-point energy unless they say so. PET-MAD ran with D3 dispersion. The slab is Mo100, with its lowest 50 atoms held, in a cell of 1.75 nm² by 25 Å, with a dipole correction. Its k-mesh is 2×2 shifted for structures and 3×3 for energies, which are extrapolated from a Gaussian smearing of 0.2 eV. Each energy had a search for lower electronic states. rev-vdW-DF2's also tested for a magnet, and the other methods have spin only where it found one. In a bond or a structure the slab's atoms are marked (s) and the layer's (l), and z is from the slab's highest atom under the layer alone. Atoms count as bonded within 1.22 times the sum of their covalent radii plus 0.1 Å, and hollows of different stacking aren't told apart. Wavenumbers are with the slab held still, so by the reduced mass the stretch of a bond to one of its atoms is too low, by up to about half where that atom is much the lighter. The layer is held still too, so the stretch of a heavy atom's bond to one of its light atoms can be several times too low. The layer's copies are spectators, and whatever the equation names is added to them. Every structure has that same count, which stay whole on the slab but are arranged anew, and its energy is taken against the layer alone, as its own search arranged it, which needn't be the lowest way. What is added can squeeze the spectators into the rest of a small cell, which can cost more than on a wide face at this coverage. Only a metal atom that is added, bare or in a complex, may bond to spectators, and not if one of its ligands is their like. Any other bond to one counts as another species, and so as another step. Whether such a layer would form, or last at a process's temperature, isn't tested here.", "the_layer_alone_in_rev-vdW-DF2": {"copies_by_their_bonds": {"N to 3 Mo": 5}}, "known_errors": ["Against 9 binding energies of H, O and small molecules on Ru, Rh and Ir, derived from measurements, the mean absolute error was 0.33 eV (29% of the mean size) in rev-vdW-DF2, 0.49 (43%) in r²SCAN+rVV10, 0.33 (29%) in optB88-vdW and 0.29 (25%) in RPBE. In rev-vdW-DF2, all of them were too strong. RPBE's error is mostly that of NH₃ and two alkanes, which it binds too weakly or not at all. In rev-vdW-DF2, 7 differences between them of over 0.2 eV (0.61 on average) were 25% off, and 100% had the right sign. So rev-vdW-DF2 missed our pass mark (0.2 eV and 25%, with differences under 50% off and 85% right in sign). Trends between faces are barely tested. No measured case had a halogen, a precursor or a large ligand, or was on Mo or a compound.", "That check is of clean faces. Among spectators only two values were checked, water's binding among O on Ru and CO's barrier to burning among O on Rh (with 0.44 of a layer, against the measured 0.5), and the mean absolute error was 0.18 eV (20% of the mean size) in rev-vdW-DF2, 0.33 (37%) in r²SCAN+rVV10, 0.18 (21%) in optB88-vdW and 0.27 (30%) in RPBE. These are too few for a pass.", "A lower arrangement may exist. A fragment that is no step's reactant has seldom had such a start.", "Of 161 random states and tops on covered faces, a search twice as long from another seed found one lower by over 0.1 eV for 29 (18%), by 1.12 eV at most, and only a higher one for 25. It found one for 1 of the 2 that had none.", "In 14 random cases with no spin in the narrower cells, VASP's r²SCAN+rVV10 gave the saddles' heights over their two ends within 0.008 eV of this program's on average (1.0% of their mean size), and 0.04 eV at worst."], "search": "The learned potential PET-MAD relaxed 73 starts, and then 32 changes to the lowest. Some were set aside, as it bonded to a spectator (3 starts). Another learned potential relaxed the lowest again. DFT relaxed 4 of the proposed structures.", "reaction": "H2O(g) → H2O*", "its_energy_eV": {"covered": {"rev-vdW-DF2": -0.49, "r²SCAN+rVV10": -0.57, "optB88-vdW": -0.53, "RPBE": 0.08, "range": "0.65 eV, 156% of their mean size (0.08 eV without RPBE)", "signs": "differ, but only by RPBE's"}, "clean": {"rev-vdW-DF2": -0.68, "r²SCAN+rVV10": -0.79, "optB88-vdW": -0.69, "RPBE": -0.29}}, "rise_from_the_clean_face_eV": {"rev-vdW-DF2": 0.19, "r²SCAN+rVV10": 0.22, "optB88-vdW": 0.16, "RPBE": 0.37, "range": "0.21 eV, 89% of their mean size (0.06 eV without RPBE)", "signs": "agree"}, "in_rev-vdW-DF2": {"bonded": "O to 1 Mo", "bonded_on_the_clean_face": "O to 1 Mo", "bonds_to_the_slab_Å": {"O1–Mo(s)": [2.37]}, "own_bonds_Å": {"O1–H2": 0.98, "O1–H3": 0.98}, "bader_charge_e": -0.04, "bader_charges_e": {"O1": -1.15, "H2": 0.56, "H3": 0.55}, "work_function_eV": {"the_layer_alone": 3.5, "with_it": 3.41}, "wavenumbers_cm-1": "122 134 171 224 433 457 1511 3428 3517", "to_the_nearest_spectators_Å": ["H2–H(l) 2.19", "H3–H(l) 2.30", "O1–H(l) 2.41"], "structure_Å": "O1 0.00 0.00 2.33; H2 -0.64 -0.74 2.43; H3 -0.55 0.82 2.37; Mo(s) 0.26 -0.11 -0.02; H(l) -2.56 -1.61 2.99; H(l) -2.71 1.17 3.08; H(l) 2.16 -0.80 3.04"}, "notes": ["Some of the clean face's values are from a cell of another width."], "run_times": ["a search for a fragment's layers with the learned potential PET-MAD (226 atoms): 4,236 s on 16 vCPUs (AMD EPYC).", "anneals by molecular dynamics, and relaxations with a learned potential, and not DFT (170 atoms): 142 s on one shared H100.", "relaxations with a learned potential, and not DFT, 2 runs (170 to 173 atoms): 2 s each on one shared H100.", "rev-vdW-DF2 relaxation of a slab in our DFT code, 8 runs (170 to 173 atoms): 277 to 1,684 s each on 16 vCPUs (AMD EPYC, Intel Xeon).", "a run of our DFT code that needed more memory, 2 runs (170 to 173 atoms): 297 to 457 s each on 16 vCPUs (AMD EPYC, Intel Xeon).", "rev-vdW-DF2 single point on a slab in our DFT code, with a search for lower electronic states, 2 runs (170 to 173 atoms): 303 to 326 s each on 32 vCPUs (AMD EPYC).", "a search for a fragment's poses with the learned potential PET-MAD (103 atoms): 180 s on 16 vCPUs (Intel Xeon).", "a search for a fragment's poses among spectators with the learned potential PET-MAD (173 atoms): 1,718 s on 16 vCPUs (Intel Xeon).", "r²SCAN+rVV10 single point on a slab in our DFT code, with a search for lower electronic states, 2 runs (170 to 173 atoms): 345 to 461 s each on 16 vCPUs (AMD EPYC, Intel Xeon).", "optB88-vdW single point on a slab in our DFT code, with a search for lower electronic states, 2 runs (170 to 173 atoms): 108 to 171 s each on 16 vCPUs (AMD EPYC).", "RPBE single point on a slab in our DFT code, with a search for lower electronic states, 2 runs (170 to 173 atoms): 95 to 98 s each on 16 vCPUs (AMD EPYC).", "rev-vdW-DF2 single point on a slab in our DFT code, with a search for lower electronic states (170 atoms): 82 s on 16 vCPUs (AMD EPYC).", "rev-vdW-DF2 force constants of an adsorbate by finite differences in our DFT code (173 atoms): 806 s on 16 vCPUs (AMD EPYC)."]}